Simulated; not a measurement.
{"formula": "KNpH2Cl8", "space_group": "P-1", "property": "magnetic ground state among collinear orders", "method": {"name": "r²SCAN+rVV10", "program": "dft", "known_error": "On compounds of Ce, Yb and the actinides in our tests, it told rightly whether a magnet has a net moment or is an antiferromagnet in 29 of 41, and gave moments to 30 of 43 that have no magnetic order."}, "notes": ["The moments are spins alone, and a site's is that within a sphere whose radius is about 0.4 of its atom's shortest bond.", "A label such as Cl2 counts that element's sites, in the structure's order.", "The values with spin–orbit coupling rest on a further run, with no atom moved and the spins started along c. All the others leave it out. A small change in an actinide's spin doesn't show that the coupling matters little.", "A partly filled 5f shell has several states in r²SCAN, and a calculation can end in one that is up to 0.1 eV per atom above the lowest, with another gap and another ranking of the magnetic orders.", "The moments on neptunium are the spins alone, without the orbital moment, which opposes the spin and is usually as large or larger. The real moments on neptunium, and their order, may be quite different, or they may vanish.", "r²SCAN puts the filled 5f levels of neptunium too high and the empty ones too low, so the real gap may be much wider than r²SCAN's, as it was by 1.5 to 2 eV in our tests of three dioxides.", "With spin–orbit coupling a gap in r²SCAN+rVV10 is usually too narrow, so it needn't be nearer the real one than the gap without."], "caution": "Some of these results are doubtful; see the notes after them.", "structure": {"cell": {"a": 6.54, "b": 6.663, "c": 7.191, "alpha": 78.58, "beta": 89.44, "gamma": 85.68}, "sites": [["K", "1a", 0, 0, 0], ["Np", "1g", 0, 0.5, 0.5], ["H", "2i", 0.3688, 0.1798, 0.289], ["Cl", "2i", 0.2186, 0.1593, 0.5843], ["Cl", "2i", 0.2863, 0.6611, 0.3051], ["Cl", "2i", 0.1286, 0.6086, 0.7878], ["Cl", "2i", 0.4083, 0.1937, 0.11]], "relaxed_in": "r²SCAN+rVV10", "starting_structure": "a calculated one from the Alexandria database"}, "values": {"magnetic_order": "antiferromagnetic", "net_moment_μB_per_formula_unit": 0.0, "site_moments_μB": {"Np": [2.15, -2.15], "Cl2": [0.06, -0.06], "Cl1": [0.03, -0.03], "Cl3": [0.07, -0.07]}, "with_spin_orbit": {"sizes_of_spin_moments_μB": {"Np": 1.99}}, "without_it_on_the_same_k_points": {"sizes_of_spin_moments_μB": {"Np": 2.14}}}, "ground_state": {"method": "r²SCAN+rVV10", "program": "dft", "energy_above_hull_meV_per_atom": 11}, "notes_on_the_results": {"notes": ["By their coarse meshes of k-points, the list's energies can be several meV off.", "The crystal's relaxation moved far from the starting structure.", "Spins are parallel out to 6.54 Å, and opposed in all of the Np–Np pairs at 6.66 Å and in none at 7.19 Å. The spins form alternating (010) layers, 6.5 Å apart. With its spins parallel, the net moment is 2.00 μB per formula unit, which counts the spin outside the spheres too.", "This is the lowest state found from 13 collinear starts. The list's distances and energies, per Np, are from rougher runs with fewer k-points, on the structure relaxed from parallel spins. With the two compared states relaxed and with the full k-points, this state lies 4.3 meV per Np below parallel spins. The list leaves out further states, from −6.9 up."]}}